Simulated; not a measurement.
{"formula": "Sr3SnAs4", "space_group": "Pnma", "property": "point defect", "of": {"defect": "N on As's site", "site": ["As", "4c", 0.1849, 0.25, 0.7879]}, "method": {"name": "r²SCAN+rVV10 supercell at one k-point, searched from several starting structures in PBEsol, corrected for its size, and set against HSE06's band edges", "program": "VASP 6.6.1, with our DFT code for the band edges and the permittivity, and pydefect 0.10.1 for the correction"}, "notes": ["Charges from +2 to −2 were calculated, in a supercell of 64 atoms whose images lie 13.1 Å apart. There, at one mean-value k-point, away from Γ, VASP relaxed 19 defect structures with PBEsol, and then, with r²SCAN+rVV10, the best at each charge that the defect held. A relaxation stops, often at its first step in the second functional, once it is predicted to gain under 4 meV more in the first or 8 meV in the second, and that gain is counted. One that runs out of steps may have up to 50 meV left. The size correction (after Kumagai and Oba) uses a static permittivity of 19 to 29 by axis. Of three sites it is on the one that is lowest at a charge of 0, by 0.59 and 0.79 eV in PBEsol. Its other charges were started only there, and on another site its levels may differ.", "An electron that might trap itself beside it wasn't sought. Only the nearest neighbours are listed, so longer bonds may be left out."], "caution": "Some of these results are doubtful; see the notes after them.", "values": {"host_band_gap_eV": 1.15, "stable_charges": [0], "transition_levels": [], "formation_energy_with_fermi_level_at_valence_band_top_eV": {"0": 1.57}, "formation_energy_with_fermi_level_in_mid_gap_eV": 1.57, "growth_for_these_energies": {"favours_the_defect": "most", "chemical_potentials_from_elements_at_0_K_eV": {"N": -1.03, "As": -0.16}, "in_equilibrium_with": ["the phases into which the crystal would decompose, in its place", "N₂ gas at 1000 K and 1 bar", "solid Sr₃As₄ from the Materials Project", "solid SrAs₃ from the Materials Project"]}}, "structure": {"cell": {"a": 8.546, "b": 10.811, "c": 9.982}, "sites": [["Sr", "4c", 0.156, 0.25, 0.0903], ["Sr", "8d", 0.0514, 0.5536, 0.3102], ["Sn", "4c", 0.265, 0.25, 0.5425], ["As", "4c", 0.0205, 0.25, 0.3897], ["As", "4c", 0.1849, 0.25, 0.7879], ["As", "8d", 0.1304, 0.5327, 0.9603]], "relaxed_in": "r²SCAN+rVV10", "starting_structure": "a calculated one from the Alexandria database"}, "ground_state": {"method": "r²SCAN+rVV10", "program": "our DFT code", "energy_above_hull_meV_per_atom": 83, "magnetic_order": "none"}, "notes_on_the_results": {"notes": ["Aligned by the mean electrostatic potential, HSE06's valence-band top lies 0.16 eV below r²SCAN+rVV10's, and its conduction-band bottom 0.10 eV above r²SCAN+rVV10's, whose gap is 0.89 eV with the supercell's settings. These values leave out spin–orbit coupling, which hardly changes the ground state's gap. Unless it is said below, a deep level stays put while those edges move, so its depth changes by that edge's shift.", "The defect is neutral at every Fermi level, with no level in the gap.", "At a charge of 0, it has 1 Sn at 2.08 Å and 3 Sr at 2.70 to 2.90 Å, where As had 1 Sn at 2.54 Å and 3 Sr at 3.03 to 3.09 Å.", "These energies put the crystal 83 meV per atom above its competing phases of other formulas, so it is taken as level with them, which narrows the chemical potentials' range or fixes them.", "With the Fermi level at the valence-band top, the formation energy is 2.88 eV at a charge of +2 and 2.59 eV at +1. By these runs those charges are never stable, and in a larger cell the defect may not keep them.", "N₂ is taken as no richer than at 1000 K and 1 bar, and all else is at 0 K. No growth is in equilibrium with so unstable a crystal. Its own atoms' chemical potentials are on average 0.08 eV higher than those that are used, and one element's may be many times that, which would shift the formation energies, but not the levels.", "The remaining notes are on the crystal's structure and ground state.", "At its size, the gap in r²SCAN+rVV10 is typically 20 to 40% too narrow, by our tests, and can be under half the real one."], "on_the_method": {"known_error": "This sort of defect wasn't checked systematically, but donors' levels deeper than 0.1 eV were 0.4 eV from measured ones on average, and anion vacancies' 0.6 eV; formation energies were 0.5 eV off for Schottky and Frenkel pairs, nearly all in halides, and a like calculation of neutral oxygen vacancies was 0.8 eV off."}}, "run_times": {"this_property": ["Our DFT code, r²SCAN single point, 2 runs (32 atoms): 9 s (54 k-points) and 12 s (3×3×3 k-mesh) on 16 vCPUs (AMD EPYC).", "Our DFT code, r²SCAN single point with band energies, 4 runs (32 atoms, 36 k-points): from 17 s (bands at 4 k-points) to 43 s (bands at 22 k-points) on 16 vCPUs, summing to 2.0 min.", "Our DFT code, HSE06 single point with band energies (32 atoms, 8 k-points, bands at 5 k-points): 3.9 min on 32 vCPUs (AMD EPYC).", "Our DFT code, r²SCAN DFPT Γ-point phonons, permittivity and Born charges with their ground state (32 atoms, 36 k-points, 288-point k-mesh for the density and further k-points of its own for the field's response): 19 min on 32 vCPUs (Intel Xeon).", "pydefect, finite-size charge corrections, 15 runs: 1 to 3 s each on 4 vCPUs (AMD EPYC), summing to 24 s.", "Its runs, timed or not, include those on the perfect crystal, and any on an element, but not those behind its hull of competing phases."]}}